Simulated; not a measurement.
{"formula": "TlLaGeSe4", "space_group": "Pbca", "property": "point defect", "of": {"defect": "Ge on La's site"}, "method": {"name": "HSE06 supercell at one k-point, with the atoms held where r²SCAN+rVV10 left them after a search in PBEsol, and corrected for its size", "program": "VASP 6.6.1, with our DFT code for the band gap and the permittivities, and pydefect 0.10.1 for the correction"}, "notes": ["Charges from +1 to −1 were calculated, in a supercell of 112 atoms whose images lie 13.6 Å apart. There, at one mean-value k-point, away from Γ, VASP relaxed eleven defect structures with PBEsol, and then, with r²SCAN+rVV10, the best at each charge that the defect held. A relaxation stops, often at its first step in the second functional, once it is predicted to gain under 4 meV more in the first or 8 meV in the second, and that gain is counted. One that runs out of steps may have up to 50 meV left. The size correction (after Kumagai and Oba) uses a static permittivity taken as 14.4 to 19.1 by axis. In our DFT code's perturbation theory with r²SCAN a polar vibration is too near zero in frequency to fix the permittivity, and that vibration is taken as real and very soft.", "Only the nearest neighbours are listed, so longer bonds may be left out.", "The remaining notes are on the crystal's structure and ground state.", "The gap in r²SCAN+rVV10 is typically 20 to 30% too narrow, by our tests.", "With spin–orbit coupling a gap in r²SCAN+rVV10 is usually too narrow, so it needn't be nearer the real one than the gap without."], "caution": "Some of these results are doubtful; see the notes after them.", "structure": {"cell": {"a": 7.132, "b": 19.116, "c": 11.54}, "sites": [["Tl", "8c", 0.1695, 0.1969, 0.2476], ["La", "8c", 0.2277, 0.0664, 0.8935], ["Ge", "8c", 0.2158, 0.1134, 0.5564], ["Se", "8c", 0.0331, 0.685, 0.0015], ["Se", "8c", 0.0726, 0.5844, 0.4069], ["Se", "8c", 0.0932, 0.6605, 0.7031], ["Se", "8c", 0.1232, 0.0047, 0.6411]], "relaxed_in": "r²SCAN+rVV10", "starting_structure": "a measured one from the Crystallography Open Database"}, "values": {"host_band_gap_eV": 1.99, "stable_charges": null, "transition_levels": [{"charges": "+1/-1", "above_valence_band_eV": null, "below_conduction_band_eV": null}]}, "ground_state": {"method": "r²SCAN+rVV10", "program": "our DFT code", "energy_above_hull_meV_per_atom": 0, "magnetic_order": "none"}, "notes_on_the_results": {"notes": ["VASP then ran HSE06 on two of the defect's structures and on the perfect cell, with the atoms held. Those are the states that were stable in r²SCAN or might become so, and the hybrid hasn't tested any other charge. The valence-band top is the perfect cell's highest level, moved by r²SCAN's step from its k-point to the true top, and the gap of 2.0 eV is HSE06's by our DFT code. These values leave out spin–orbit coupling, which narrows the ground state's gap by 0.13 eV.", "As the Fermi level rises through the gap, the defect's charge seems to go from +1 to −1. (+1/−1) isn't settled: at a charge of 0, the search for a trapped hole found only one that has at most a quarter of its orbital on any one atom, and whose depth this method can't give. Such a carrier can still be a small polaron that one atom shares with its neighbours. By r²SCAN or r²SCAN+rVV10, with the self-interaction taken out, most that we examined had over two thirds of their orbital on seven atoms. Whatever that state's energy, the charges +1 and −1 cross 0.27 eV above the valence-band top and 1.72 eV below the conduction-band bottom, so the acceptor level is at least that deep. The charge of +1 may not be stable at all, since the state at a charge of 0 may lie lower.", "Counting from the valence-band top, the study from r²SCAN+rVV10's energies, in the same gap, has (+1/−1) unsettled at 0.26 eV.", "At a charge of +1, it has 6 Se at 2.57 to 2.74 Å and 1 Ge at 3.39 Å, where La had 8 Se at 3.08 to 3.34 Å and 1 Ge at 3.64 Å (of which 2 Se are now 4.15 to 4.19 Å away), and lies 0.8 Å off the site, and 2 Se atoms have moved 0.7 to 0.8 Å towards the defect's site. At a charge of −1, it has 5 Se at 2.60 to 3.24 Å and 1 Ge at 3.33 Å, where La had 8 Se at 3.08 to 3.34 Å and 1 Ge at 3.64 Å (of which 3 Se are now 3.48 to 3.83 Å away), and lies 0.6 Å off the site.", "The remaining notes are on the crystal's structure and ground state.", "The ground state's band edges weren't searched for again with spin–orbit coupling, so its gap with that may be too wide."], "on_the_method": {"known_error": "This sort of defect wasn't checked systematically, but donors' levels deeper than 0.1 eV were 0.3 eV from measured ones on average, and anion vacancies' 0.5 eV."}}, "run_times": {"this_property": ["Our DFT code, r²SCAN single point (56 atoms, 6 k-points): 1.7 min on 4 vCPUs (Intel Xeon).", "Our DFT code, r²SCAN single point (56 atoms, 30 k-points): 59 s on 16 vCPUs (Intel Xeon).", "Our DFT code, r²SCAN single point with band energies, 5 runs (56 atoms): from 33 s (6 k-points, bands at 23 k-points) to 1.8 min (6 k-points, bands at 42 k-points) on 16 vCPUs, summing to 4.8 min.", "Our DFT code, HSE06 single point with band energies (56 atoms, 4 k-points, bands at 3 k-points): 17 min on 32 vCPUs (Intel Xeon).", "Our DFT code, r²SCAN DFPT Γ-point phonons, permittivity and Born charges with their ground state (56 atoms, 12 k-points, further k-points of its own for the field's response): 16 min on 16 vCPUs (Intel Xeon).", "pydefect, finite-size charge corrections, 21 runs: 2 to 6 s each on 4 vCPUs, summing to 56 s.", "Its runs, timed or not, include those on the perfect crystal, and the semilocal search for the defect's structures."]}}